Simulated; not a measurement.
{"formula": "Ir3PtGa4", "space_group": "P4/mmm", "property": "Bader charges", "method": {"name": "r²SCAN, with Bader's analysis of the density", "program": "our DFT code", "known_error": "In our tests on over 100 crystals, our DFT code's and VASP's mean charges of an element differed by 0.01 e in the median, and by about 0.3 e at most, in perchlorates, where our DFT code's match a calculation with all the electrons."}, "notes": ["A Bader charge is not an oxidation state: in a salt it's usually smaller, and in an alloy it also counts how the atoms share the space.", "Our own script averages the atoms' charges, and gives any maximum of the density on a bond between two like atoms of a non-metal or metalloid to those atoms.", "Electrons between the atoms, as in an electride, count as an atom's unless the density has a maximum there.", "The values leave out spin–orbit coupling."], "structure": {"cell": {"a": 2.904, "c": 13.415}, "sites": [["Ir", "1a", 0, 0, 0], ["Ir", "2g", 0, 0, 0.245], ["Pt", "1b", 0, 0, 0.5], ["Ga", "2h", 0.5, 0.5, 0.1218], ["Ga", "2h", 0.5, 0.5, 0.3659]], "relaxed_in": "r²SCAN", "starting_structure": "a calculated one from the Alexandria database"}, "values": {"mean_charges_e": {"Ir": -0.89, "Pt": -0.76, "Ga": 0.86}, "mean_basin_volumes_Å3": {"Ir": 17.9, "Pt": 18.8, "Ga": 10.2}}, "ground_state": {"method": "r²SCAN", "program": "our DFT code", "energy_above_hull_meV_per_atom": 49, "magnetic_order": "none"}, "run_times": {"this_property": ["Our DFT code, r²SCAN single point with Bader charges (8 atoms, 864 k-points): 24 s on 4 vCPUs (AMD EPYC)."]}}